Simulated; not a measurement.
{"formula": "CrNiB", "space_group": "C2/m", "property": "Bader charges", "method": {"name": "r²SCAN, with Bader's analysis of the density", "program": "our DFT code", "known_error": "In our tests on over 100 crystals, our DFT code's and VASP's mean charges of an element differed by 0.01 e in the median, and by about 0.3 e at most, in perchlorates, where our DFT code's match a calculation with all the electrons."}, "notes": ["A Bader charge is not an oxidation state: in a salt it's usually smaller, and in an alloy it also counts how the atoms share the space.", "Our own script averages the atoms' charges, and gives any maximum of the density on a bond between two like atoms of a non-metal or metalloid to those atoms.", "Electrons between the atoms, as in an electride, count as an atom's unless the density has a maximum there.", "The remaining notes are on the crystal's structure and ground state.", "r²SCAN puts the magnetic metals Cr, Fe and Co too low in energy beside many of their compounds, so one that has been made can seem unstable, most of all where that element is among its competing phases.", "r²SCAN can give a metal moments that are too large, or that the real one lacks, and can choose the wrong order."], "structure": {"cell": {"a": 8.071, "b": 2.996, "c": 5.728, "beta": 126.15}, "sites": [["Cr", "4i", 0.0822, 0, 0.3437], ["Ni", "4i", 0.3163, 0, 0.9053], ["B", "4i", 0.3741, 0, 0.3366]], "relaxed_in": "r²SCAN", "starting_structure": "a calculated one from the Alexandria database"}, "values": {"mean_charges_e": {"Cr": 0.93, "Ni": -0.28, "B": -0.66}, "mean_basin_volumes_Å3": {"Cr": 9.2, "Ni": 10.8, "B": 8.0}}, "ground_state": {"method": "r²SCAN", "program": "our DFT code", "energy_above_hull_meV_per_atom": 31, "magnetic_order": "antiferromagnetic"}, "run_times": {"this_property": ["Our DFT code, r²SCAN single point with Bader charges (6 atoms, 1,512 k-points, spin-polarised): 60 s on 16 vCPUs (AMD EPYC)."]}}